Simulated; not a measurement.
{"formula": "WS2", "space_group": "P6_3/mmc", "property": "point defect", "of": {"defect": "Se on S's site"}, "method": {"name": "r²SCAN+rVV10 supercell at one k-point, searched from several starting structures in PBEsol, corrected for its size, and set against HSE06's band edges, with the energies of the states that are stable or nearly so from a larger supercell of 114 atoms", "program": "VASP 6.6.1, with our DFT code for the band edges and the permittivity, and pydefect 0.10.1 for the correction", "known_error": "This sort of defect wasn't checked systematically, but donors' levels deeper than 0.1 eV were 0.4 eV from measured ones on average, and anion vacancies' 0.6 eV; formation energies were 0.5 eV off for Schottky and Frenkel pairs, nearly all in halides, and a like calculation of neutral oxygen vacancies was 0.8 eV off; those tests had no larger supercell."}, "notes": ["Charges from +2 to −2 were calculated, in a supercell of 54 atoms whose images lie 9.5 Å apart. There, at one mean-value k-point, away from Γ, VASP relaxed 14 defect structures with PBEsol, and then, with r²SCAN+rVV10, the best at each charge that the defect held. A relaxation stops, often at its first step in the second functional, once it is predicted to gain under 4 meV more in the first or 8 meV in the second, and that gain is counted. One that runs out of steps may have up to 50 meV left. The size correction (after Kumagai and Oba) uses a static permittivity of 5.4 to 13.3 by axis.", "An electron that might trap itself beside it wasn't sought. Only the nearest neighbours are listed, so longer bonds may be left out.", "The remaining notes are on the crystal's structure and ground state.", "The gap in r²SCAN+rVV10 is typically 20 to 30% too narrow, by our tests."], "structure": {"cell": {"a": 3.17, "c": 12.492}, "sites": [["W", "2c", "1/3", "2/3", 0.25], ["S", "4f", "1/3", "2/3", 0.6249]], "relaxed_in": "r²SCAN+rVV10", "starting_structure": "a measured one from the Crystallography Open Database"}, "values": {"host_band_gap_eV": 1.58, "stable_charges": [0], "transition_levels": [], "formation_energy_with_fermi_level_at_valence_band_top_eV": {"0": 0.02}, "formation_energy_with_fermi_level_in_mid_gap_eV": 0.02, "growth_for_these_energies": {"favours_the_defect": "most", "chemical_potentials_from_elements_at_0_K_eV": {"Se": -0.92, "S": -1.38}, "in_equilibrium_with": ["solid WSe₂ from the Materials Project"]}}, "ground_state": {"method": "r²SCAN+rVV10", "program": "our DFT code", "energy_above_hull_meV_per_atom": 0, "magnetic_order": "none"}, "notes_on_the_results": {"notes": ["Aligned by the mean electrostatic potential, HSE06's valence-band top lies 0.23 eV below r²SCAN+rVV10's, and its conduction-band bottom 0.20 eV above r²SCAN+rVV10's, whose gap is 1.15 eV with the supercell's settings. These values leave out spin–orbit coupling, which narrows the ground state's gap by 0.05 eV. Unless it is said below, a deep level stays put while those edges move, so its depth changes by that edge's shift.", "With r²SCAN+rVV10, VASP also relaxed the states that are stable or nearly so in a larger supercell, of 114 atoms whose images lie 13.8 Å apart, and corrected them likewise. That changed their energies by 0.00 eV at 0. The results include those changes, while the structures and any other state's energy are the first cell's. Counting from the valence-band top, the first cell alone gave no level in the gap.", "The defect is neutral at every Fermi level, with no level in the gap.", "At a charge of 0, it has 3 W at 2.52 Å, where S had 3 W at 2.41 Å."]}, "run_times": {"this_property": ["Our DFT code, r²SCAN single point, 2 runs (6 atoms): 5 s (98 k-points) and 5 s (432 k-points) on 4 vCPUs (AMD EPYC).", "Our DFT code, r²SCAN single point with band energies, 4 runs (6 atoms): from 4 s (98 k-points, bands at 7 k-points) to 5 s (98 k-points, bands at 21 k-points) on 4 vCPUs (AMD EPYC), summing to 18 s.", "Our DFT code, HSE06 single point with band energies (6 atoms, 243 k-points, bands at 4 k-points): 33 s on 16 vCPUs (AMD EPYC).", "Our DFT code, r²SCAN DFPT Γ-point phonons, permittivity and Born charges with their ground state (6 atoms, 243 k-points, 243-point k-mesh for the density and further k-points of its own for the field's response): 18 s on 16 vCPUs (AMD EPYC).", "pydefect, finite-size charge corrections, 13 runs: 2 to 4 s each on 4 vCPUs (AMD EPYC), summing to 32 s.", "Its runs, timed or not, include those on the perfect crystal, and any on an element, but not those behind its hull of competing phases."]}}